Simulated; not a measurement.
{"formula": "Y2ScPtAu2In3", "space_group": "Amm2", "property": "electric field gradients and quadrupole couplings", "method": {"name": "r²SCAN", "program": "dft", "known_error": "These runs use's own PAW data, which differ from the ground state's."}, "notes": ["The gradients are for atoms at rest. Vzz is the tensor's principal value of largest size. A coupling is the size of eQVzz/h, for the isotope's tabulated quadrupole moment Q (Stone, IAEA, INDC(NDS)-0833, 2021). A site's number counts its element's sites in the structure's order.", "Spin–orbit coupling is left out, which can move the gradients at and beside Pt, Au and In. In our tests it moved some heavy elements' by next to nothing, and Bi's in Bi₂Se₃ by over half.", "We haven't compared a gradient at Pt with measurement, so the known error doesn't cover it."], "caution": "Some of these results are doubtful; see the notes after them.", "values": {"sites": {"Y": {"Vzz_1e21_V_per_m2": -2.0, "asymmetry": 0.66}, "Sc": {"Vzz_1e21_V_per_m2": -1.05, "asymmetry": 0.39, "isotope": "45Sc", "quadrupole_coupling_size_MHz": 5.59, "highest_NQR_line_MHz": 1.18}, "Pt": {"Vzz_1e21_V_per_m2": 18.1, "asymmetry": 0.0}, "Au": {"Vzz_1e21_V_per_m2": 26.5, "asymmetry": 0.2, "Vzz_axis": "along a", "isotope": "197Au", "quadrupole_coupling_size_MHz": 350, "highest_NQR_line_MHz": 176}, "In1": {"Vzz_1e21_V_per_m2": -5.8, "asymmetry": 0.63, "isotope": "115In", "quadrupole_coupling_size_MHz": 108, "highest_NQR_line_MHz": 17.5}, "In2": {"Vzz_1e21_V_per_m2": -2.4, "asymmetry": 0.27, "isotope": "115In", "quadrupole_coupling_size_MHz": 44.8, "highest_NQR_line_MHz": 7.42}}}, "structure": {"cell": {"a": 3.83, "b": 13.252, "c": 7.681}, "sites": [["Y", "4d", 0, 0.2004, 0], ["Sc", "2a", 0, 0, 0.4032], ["Pt", "2a", 0, 0, 0.7949], ["Au", "4e", 0.5, 0.162, 0.3017], ["In", "2b", 0.5, 0, 0.0609], ["In", "4e", 0.5, 0.1284, 0.6671]], "relaxed_in": "r²SCAN", "starting_structure": "a calculated one from the Open Quantum Materials Database"}, "ground_state": {"method": "r²SCAN", "program": "dft", "energy_above_hull_meV_per_atom": 9, "magnetic_order": "none"}, "notes_on_the_results": {"notes": ["By Löwdin's projections in the DFT code, Au's d orbitals hold 9.56 electrons, and dxy + dx²−y² − (dxz + dyz)/2 − dz² is −0.02, with z along the axis of Vzz. These counts move charge from anions to cations, so they compare only between sites with like neighbours, and to about 0.03 electron. A positive imbalance makes Vzz more positive, but uneven p orbitals, which aren't counted, often outweigh it.", "The gradient at Pt is what is left of large parts that cancel.", "The gradient at Au is less sure than the known error says. Those of linear gold(I) were 11 to 38% too small, and those of square-planar gold(III) up to 1.9 mm/s off, most of all where the measured one is near zero.", "At Y, Sc, Pt, In1 and In2, a coarser mesh of k-points may change the gradient by up to a quarter, or by 0.04 × 10²¹ V/m² where it is small."]}, "run_times": {"this_property": ["r²SCAN single point with electric field gradients (9 atoms, 2,048 k-points): 5.4 min on 4 vCPUs (Intel Xeon).", "r²SCAN single point with electric field gradients on a coarser k-mesh as a check (9 atoms, 1,056 k-points): 2.2 min on 4 vCPUs (Intel Xeon).", "r²SCAN single point (9 atoms, 480 k-points): 59 s on 4 vCPUs (AMD EPYC).", "Together these used 34 vCPU-minutes."]}}